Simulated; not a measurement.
{"formula": "LaNi2Rh3", "space_group": "P6/mmm", "property": "plasma frequency and Fermi velocity", "method": {"name": "r²SCAN", "program": "The DFT code and BoltzTraP2 26.3.1", "known_error": "In our tests on 28 metals, its plasma frequencies missed the measured ones by 13% in the median and were mostly too high, most of all in the magnets Fe and FeSn, at 1.7 and 2.6 times the measured."}, "notes": ["BoltzTraP2 interpolated the bands from 432 irreducible k-points. The sums over the Fermi surface are at 300 K, without spin–orbit coupling. The plasma frequency is Drude's, unscreened. All electrons are taken to have one mean free path λ, which isn't calculated. Correlations that make electrons heavier are left out."], "values": {"plasma_frequency_eV": 4.67, "rms_fermi_velocity_1e5_m_per_s": 3.79, "resistivity_times_mean_free_path_1e-16_ohm_m2": 9.24, "lowest_plasma_frequency_eV": 4.33, "highest_plasma_frequency_eV": 4.84, "resistivity_times_mean_free_path_along_best_axis_1e-16_ohm_m2": 9.06, "resistivity_times_mean_free_path_along_worst_axis_1e-16_ohm_m2": 9.6}, "structure": {"cell": {"a": 5.257, "c": 4.008}, "sites": [["La", "1a", 0, 0, 0], ["Ni", "2c", "1/3", "2/3", 0], ["Rh", "3g", 0.5, 0, 0.5]], "relaxed_in": "r²SCAN", "starting_structure": "a calculated one from the Materials Project"}, "ground_state": {"method": "r²SCAN", "program": "dft", "energy_above_hull_meV_per_atom": 6, "magnetic_order": "none"}, "notes_on_the_results": {"notes": ["The plasma frequency is 4.84 eV in the ab plane and 4.33 along c, with a root mean square of 4.67. On their own k-mesh, these sums have 0.93 states per eV and atom at the Fermi level.", "The resistivity times λ is 9.06 × 10⁻¹⁶ Ω m² in the ab plane and 9.60 along c, with a harmonic mean of 9.24."]}, "run_times": {"this_property": ["r²SCAN single point with band energies, 4 runs (6 atoms, 640 k-points): from 14 s (bands at 189 k-points) to 22 s (bands at 320 k-points) on 4 vCPUs (AMD EPYC), summing to 75 s.", "r²SCAN single point with band energies (6 atoms, 640 k-points, bands at 432 k-points): 9 s on 16 vCPUs (AMD EPYC).", "BoltzTraP2, band interpolation and Boltzmann transport, 3 runs (6 atoms, 6 bands): from 5 s (84 irreducible k-points) to 6 s (432 irreducible k-points) on 4 vCPUs (Intel Xeon), summing to 16 s.", "Together these used 8.5 vCPU-minutes."]}}